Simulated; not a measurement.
{"formula": "Ti2NiPt2CuZn2", "space_group": "P-4m2", "property": "plasma frequency and Fermi velocity", "method": {"name": "r²SCAN", "program": "The DFT code and BoltzTraP2 26.3.1", "known_error": "In our tests on 28 metals, its plasma frequencies missed the measured ones by 13% in the median and were mostly too high, most of all in the magnets Fe and FeSn, at 1.7 and 2.6 times the measured."}, "notes": ["BoltzTraP2 interpolated the bands from 8192 irreducible k-points. The sums over the Fermi surface are at 300 K, without spin–orbit coupling. The plasma frequency is Drude's, unscreened. All electrons are taken to have one mean free path λ, which isn't calculated. Correlations that make electrons heavier are left out.", "These are the figures of the magnetic order that is given, and can change much with that order."], "caution": "The crystal's structure or ground state is in some doubt; see the notes after the results.", "values": {"plasma_frequency_eV": 2.67, "rms_fermi_velocity_1e5_m_per_s": 2.69, "resistivity_times_mean_free_path_1e-16_ohm_m2": 20.0, "lowest_plasma_frequency_eV": 2.56, "highest_plasma_frequency_eV": 2.73, "resistivity_times_mean_free_path_along_best_axis_1e-16_ohm_m2": 19.7, "resistivity_times_mean_free_path_along_worst_axis_1e-16_ohm_m2": 20.6}, "structure": {"cell": {"a": 4.269, "c": 6.112}, "sites": [["Ti", "2g", 0, 0.5, 0.2454], ["Ni", "1a", 0, 0, 0], ["Pt", "1b", 0.5, 0.5, 0], ["Pt", "1d", 0, 0, 0.5], ["Cu", "1c", 0.5, 0.5, 0.5], ["Zn", "2g", 0, 0.5, 0.7495]], "relaxed_in": "r²SCAN", "starting_structure": "a calculated one from the Open Quantum Materials Database"}, "ground_state": {"method": "r²SCAN", "program": "dft", "energy_above_hull_meV_per_atom": 40, "magnetic_order": "antiferromagnetic"}, "notes_on_the_results": {"notes": ["The plasma frequency is 2.73 eV in the ab plane and 2.56 along c, with a root mean square of 2.67. On their own k-mesh, these sums have 0.53 states per eV and atom at the Fermi level.", "The resistivity times λ is 19.7 × 10⁻¹⁶ Ω m² in the ab plane and 20.6 along c, with a harmonic mean of 20.0.", "The remaining notes are on the crystal's structure and ground state.", "Only some starts reach its moments, and DFT often gives such a metal moments that the real one lacks, so this one's may not be real."]}, "run_times": {"this_property": ["r²SCAN single point with band energies, 41 runs (16 atoms, 384 k-points, spin-polarised): from 62 s (bands at 64 k-points) to 3.6 min (bands at 390 k-points) on 16 vCPUs (AMD EPYC), summing to 96 min.", "BoltzTraP2, band interpolation and Boltzmann transport, 5 runs (16 atoms): from 4 s (18 bands, 64 irreducible k-points) to 76 s (20 bands, 2,912 irreducible k-points) on 4 vCPUs (AMD EPYC), summing to 1.8 min.", "BoltzTraP2, band interpolation and Boltzmann transport (16 atoms, 20 bands, 8,192 irreducible k-points): 4.2 min on 32 vCPUs (AMD EPYC).", "Together these used 28 vCPU-hours."]}}